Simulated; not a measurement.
{"formula": "Sc2Se3", "space_group": "P-3m1", "property": "spin–orbit splittings at the band edges", "method": {"name": "r²SCAN with spin–orbit coupling", "program": "dft", "known_error": "In our tests on 11 semiconductors with no atom heavier than tellurium, r²SCAN's split-off energies were typically 5% under the measured ones (in Carrier and Wei, arXiv:cond-mat/0403409), while its gaps are usually too narrow, and its spin splittings have had only one test against measurement (Sakano et al., arXiv:1205.3005)."}, "notes": ["The bands, and so the gap, were made self-consistent with spin–orbit coupling, with no atom moved.", "The crystal has an inversion, which with time reversal keeps every level twofold, so no band's spins are split.", "Coordinates of k are in the reciprocal axes of the conventional cell.", "The remaining notes are on the crystal's structure and ground state.", "The gap in r²SCAN+rVV10 is typically 20 to 30% too narrow, by our tests."], "caution": "The crystal's structure or ground state is in some doubt; see the notes after the results.", "structure": {"cell": {"a": 3.86, "c": 9.491}, "sites": [["Sc", "2d", "1/3", "2/3", 0.1869], ["Se", "1a", 0, 0, 0], ["Se", "2d", "1/3", "2/3", 0.6725]], "relaxed_in": "r²SCAN+rVV10", "starting_structure": "a calculated one from the Alexandria database"}, "values": {"r²SCAN_gap_without_the_coupling_eV": 1.48, "r²SCAN_gap_with_the_coupling_eV": 1.43, "valence_top_at": "near k = (0.04, 0.04, 0)", "conduction_bottom_at": "M", "valence_spin_splitting_meV": 0, "valence_spin_splitting_coefficient_α_eV_Å": 0, "conduction_spin_splitting_meV": 0, "conduction_spin_splitting_coefficient_α_eV_Å": 0}, "measured": ["Measured on Sc2Se3 (Fddd): band gap 2.13 eV."], "ground_state": {"method": "r²SCAN+rVV10", "program": "dft", "energy_above_hull_meV_per_atom": 73, "magnetic_order": "none"}, "notes_on_the_results": {"notes": ["Without the coupling, neither edge is a threefold level that lies clear of the other bands, so no split-off energy is given.", "The remaining notes are on the crystal's structure and ground state.", "The crystal lies 73 meV per atom above another structure of this formula, one from the Materials Project in space group Fddd."]}, "run_times": {"this_property": ["r²SCAN single point, 2 runs (5 atoms): 4 s (72 k-points) and 7 s (400 k-points) on 4 vCPUs (AMD EPYC).", "r²SCAN single point with band energies, 2 runs (5 atoms, 72 k-points): 6 s (bands at 32 k-points) and 8 s (bands at 78 k-points) on 4 vCPUs (AMD EPYC).", "r²SCAN+SOC single point with band energies (5 atoms, 72 k-points, with a search for the band edges over many further k-points): 6 s on 16 vCPUs (AMD EPYC).", "Together these used 3.3 vCPU-minutes."]}}